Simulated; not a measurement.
{"formula": "KN3", "space_group": "I4/mcm", "property": "the electronic permittivity and Born charges in a chosen functional, on the same structure", "method": {"name": "the electrons' response, starting from the crystal as relaxed in r²SCAN", "program": "our DFT code", "settings": {"functional": "r2scan"}, "run_in": "r²SCAN", "as_run": ["Our DFT code calculated the response to a field by perturbation theory in r²SCAN, on the structure from r²SCAN."], "by_quantity": ["birefringence: r²SCAN, on the structure from r²SCAN, of the electrons alone, at long wavelengths; in size", "electronic permittivity: r²SCAN, on the structure from r²SCAN", "refractive index: r²SCAN, on the structure from r²SCAN, of the electrons alone, at long wavelengths"], "in_general": "Perturbation theory in the chosen functional, with no U, gives the electrons' response to a uniform field, with local fields and exchange and correlation. The structure and magnetic order stay the ground state's, so a difference between functionals is the electrons' alone. Against about 20 crystals' measurements, the mean permittivity in PBEsol was typically 10% high, in r²SCAN 4% high and in HSE06 2% off, more at narrow gaps. Our DFT code, or in a repeat VASP, gives the permittivity and the Born charges, and our own scripts impose the crystal's symmetry and the charges' sum rule, and take square roots for the indices."}, "notes": ["Our DFT code calculated the response to a field by perturbation theory in r²SCAN, on the structure from r²SCAN."], "values": {"electronic_permittivity_in_r²SCAN": 2.48, "refractive_index_in_r²SCAN": 1.574, "birefringence_in_r²SCAN": 0.222}, "structure": {"cell": {"a": 6.101, "c": 7.015}, "sites": [["K", "4a", 0, 0, 0.25], ["N", "4d", 0, 0.5, 0], ["N", "8h", 0.1363, 0.6363, 0]], "relaxed_in": "r²SCAN", "starting_structure": "a measured one from the Crystallography Open Database"}, "notes_on_the_results": {"notes": ["Electronic permittivity ε∞, with the ions held: 2.71 in the plane of a and b and 2.03 along c, with a mean of 2.48. Well below the gap and above the vibrations, the mean gives a refractive index of 1.574, and the birefringence is 0.222, with the lower index for a field along c.", "Born charges in e, as means over directions: K +1.20, N1 +1.20 (principal values −0.09, −0.03 and +3.73), N2 −1.20 (principal values −2.46, −0.61 and −0.53)."]}, "run_times": {"this_calculation": ["Our DFT code, r²SCAN single point (8 atoms, 4×4×4 k-mesh): 2 s on 4 vCPUs (AMD EPYC).", "Our DFT code, r²SCAN DFPT permittivity and Born charges with their ground state (8 atoms, 4×4×4 k-mesh): 23 s on 4 vCPUs (AMD EPYC).", "Together these used 1.7 vCPU-minutes."]}}